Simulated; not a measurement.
{"formula": "TeSe", "space_group": "P1", "property": "Seebeck coefficient against doping and temperature", "of": {"carriers": "holes"}, "method": {"name": "Boltzmann equation at a constant relaxation time, on r²SCAN's bands with spin–orbit coupling and without rVV10", "program": "The DFT code and BoltzTraP2 26.3.1", "known_error": "In our tests on 18 doped crystals with gaps under 1 eV in r²SCAN, it missed 76 measured coefficients by 24 μV/K in the median, and nine in ten by under 100. Our checks add no k-points between the lines that a note describes, so a value can occasionally be off by several times what they show, above all where many bands cross near an edge, as in a supercell."}, "notes": ["Each mass is that of one parabolic band with as many holes and the same conductivity or Seebeck coefficient. Those are of the holes alone, and count the undoped crystal's own among them.", "The values without an axis are for grains of all orientations side by side. In so low a symmetry the axes are the conductivity's principal ones, which are found anew at each doping and temperature.", "While one sign of carrier conducts, the coefficient depends on how the relaxation time changes with energy, and not on its length. The second set of values has scattering in proportion to the density of states, which in doped crystals missed measurements by more, nearly always falling short, and sometimes had the wrong sign.", "Doping only moves the Fermi level in the static crystal's bands, which is crude at 10²¹ per cm³. Phonon drag and polarons are left out, and whether the crystal can be so doped or so heated isn't calculated.", "The remaining notes are on the crystal's structure and ground state.", "Without spin–orbit coupling, a narrow gap in r²SCAN+rVV10 of a compound of Sb, Te, Hg or Tl can be too wide as well as too narrow.", "With spin–orbit coupling a gap in r²SCAN+rVV10 is usually too narrow, so it needn't be nearer the real one than the gap without."], "caution": "Some of these results are doubtful; see the notes after them.", "structure": {"cell": {"a": 4.314, "b": 4.361, "c": 10.986, "alpha": 89.07, "beta": 89.46, "gamma": 61.12}, "sites": [["Te", "1a", 0, 0, 0], ["Te", "1a", 0.0043, 0.9924, 0.5149], ["Te", "1a", 0.7362, 0.7229, 0.336], ["Se", "1a", 0.5047, 0.2229, 0.1666], ["Se", "1a", 0.504, 0.23, 0.6816], ["Se", "1a", 0.7339, 0.7725, 0.8357]], "relaxed_in": "r²SCAN+rVV10", "starting_structure": "a calculated one from the Materials Project"}, "values": {"net_doping_per_cm3": [1e+18, 1e+19, 1e+20, 1e+21], "seebeck_coefficient_microvolt_per_K": {"300 K": [450, 266, 139, 53], "600 K": [572, 417, 241, 93], "900 K": [171, 431, 296, 122]}, "seebeck_coefficient_with_scattering_by_density_of_states_microvolt_per_K": {"300 K": [336, 157, 48, 39], "600 K": [332, 281, 125, 61], "900 K": [-158, 199, 190, 79]}, "seebeck_coefficient_by_axis_microvolt_per_K": {"best conducting": {"300 K": [442, 260, 143, 54], "600 K": [583, 422, 247, 93], "900 K": [231, 446, 300, 122]}, "second": {"300 K": [447, 268, 133, 50], "600 K": [559, 409, 231, 89], "900 K": [109, 409, 286, 119]}, "third": {"300 K": [481, 281, 136, 55], "600 K": [558, 414, 237, 96], "900 K": [95, 413, 295, 126]}}, "conductivity_over_relaxation_time_1e18_per_ohm_m_s": {"300 K": [0.099, 0.96, 8.6, 81], "600 K": [0.091, 0.86, 8.4, 77], "900 K": [0.39, 0.89, 7.9, 72]}, "conductivity_over_relaxation_time_by_axis_1e18_per_ohm_m_s": {"best conducting": {"300 K": [0.17, 1.6, 14, 150], "600 K": [0.15, 1.5, 14, 140], "900 K": [0.62, 1.5, 14, 130]}, "second": {"300 K": [0.075, 0.72, 6.6, 53], "600 K": [0.068, 0.64, 6.1, 50], "900 K": [0.3, 0.64, 5.5, 47]}, "third": {"300 K": [0.052, 0.53, 4.9, 43], "600 K": [0.052, 0.49, 4.7, 42], "900 K": [0.25, 0.51, 4.4, 40]}}, "undoped_seebeck_coefficient_microvolt_per_K": {"300 K": -221, "600 K": -18, "900 K": 79}, "undoped_seebeck_coefficient_with_scattering_by_density_of_states_microvolt_per_K": {"300 K": -701, "600 K": -357, "900 K": -199}, "undoped_seebeck_coefficient_by_axis_microvolt_per_K": {"best conducting": {"300 K": -114, "600 K": 51, "900 K": 142}, "second": {"300 K": -290, "600 K": -72, "900 K": 17}, "third": {"300 K": -376, "600 K": -111, "900 K": 1}}, "undoped_conductivity_over_relaxation_time_1e18_per_ohm_m_s": {"300 K": 4.9e-05, "600 K": 0.03, "900 K": 0.38}, "undoped_conductivity_over_relaxation_time_by_axis_1e18_per_ohm_m_s": {"best conducting": {"300 K": 7.4e-05, "600 K": 0.046, "900 K": 0.59}, "second": {"300 K": 4.1e-05, "600 K": 0.024, "900 K": 0.3}, "third": {"300 K": 3.3e-05, "600 K": 0.02, "900 K": 0.24}}, "undoped_carriers_of_each_sign_per_cm3": {"300 K": 180000000000000.0, "600 K": 1.5e+17, "900 K": 2.5e+18}, "fermi_level_below_the_valence_band_top_eV": {"300 K": [-0.06, 0.01, 0.1, 0.28], "600 K": [-0.2, -0.08, 0.06, 0.27], "900 K": [-0.29, -0.19, -0.01, 0.25]}, "conductivity_mass_in_electron_masses": {"300 K": [0.29, 0.29, 0.33, 0.35], "600 K": [0.32, 0.33, 0.34, 0.37], "900 K": [0.35, 0.35, 0.35, 0.39]}, "seebeck_mass_in_electron_masses": {"300 K": [0.71, 0.77, 1.2, 1.8], "600 K": [1.3, 1.3, 1.5, 1.6], "900 K": [1.5, 1.5, 1.5, 1.5]}, "highest_power_factor_over_relaxation_time_1e10_W_per_m_K2_s": {"300 K": 31, "600 K": 77, "900 K": 120}, "doping_at_that_power_factor_per_cm3": {"300 K": 5e+20, "600 K": 5e+20, "900 K": 6e+20}, "seebeck_coefficient_at_that_power_factor_microvolt_per_K": {"300 K": 85, "600 K": 135, "900 K": 159}, "with_a_coefficient_of_at_least_100_microvolt_per_K": {"highest_power_factor_over_relaxation_time_1e10_W_per_m_K2_s": {"300 K": 29}, "doping_at_that_power_factor_per_cm3": {"300 K": 3e+20}, "seebeck_coefficient_at_that_power_factor_microvolt_per_K": {"300 K": 100}}, "gap_of_these_bands_eV": 0.53}, "ground_state": {"method": "r²SCAN+rVV10", "program": "dft", "energy_above_hull_meV_per_atom": 2, "magnetic_order": "none"}, "notes_on_the_results": {"notes": ["The undoped crystal's own electrons and holes change the coefficient by 10 μV/K or more up to 10¹⁸ per cm³ at 600 K and up to 10¹⁹ at 900 K, and the second set's often at heavier doping and lower temperature too. Those values hang on the gap, and on giving electrons and holes the same relaxation time. r²SCAN usually makes a gap too narrow. HSE06 gives these bands a gap of 0.86 eV.", "The bands have a gap of 0.53 eV, against a gap of 0.66 eV without spin–orbit coupling.", "Within 0.3 eV of their top, the valence bands have maxima at a point near k = (0.29, −0.33, 0.11) (2 valleys, with one spin), at a point near k = (−0.31, 0.34, 0.11) (2 valleys, with one spin, 0.03 eV lower), at a point near k = (0.33, 0.66, 0) (2 valleys, with one spin, 0.12 eV lower) and at a point near k = (0.33, −0.32, 0.06) (2 valleys, with one spin, 0.29 eV lower). Here k is in the reciprocal axes of the conventional cell. Valleys with a barrier of under 15 meV between them count as one. Where the coupling parts the spins, a valley that is named for a point may lie beside it. Where two bands cross, the interpolation can make the crossing look like a valley.", "The sums count the calculated bands' states within 1.2 eV of the band edges, with BoltzTraP2's limit on the Fermi function's argument (fd._FD_XMAX) set to 60. For the second set, our script finds the mean squared velocity at each energy in bins of 0.005 meV, on up to eight randomly shifted k-meshes.", "BoltzTraP2 interpolated the bands from 4,836 k-points that symmetry leaves distinct, and misses further points near the edges by about 2 meV. The crystal's lattice planes lie up to 11.0 Å apart, so each k-point near a band edge was put on a line of 16 across the zone, at right angles to those planes. As a check, the sums were repeated with lines of half as many, and with a Fourier series that is smoother from one line to the next, each time with other random shifts. That changes the given tables of Seebeck coefficients and conductivities by 4% or less, with a coefficient's size taken as at least 86 μV/K and at most 500.", "The undoped values hang on the gap, and the coefficient above all on the assumption that electrons and holes have the same relaxation time. At 900 K the two sets disagree even in its sign, so the bands alone don't settle it. At 300 K they hold only for a perfect crystal, since a real one's defects can outnumber so few carriers.", "The highest power factor is sought among the dopings of 10¹⁷ to 10²¹ per cm³ that give the coefficient the carriers' own sign, and leave the Fermi level within 0.5 eV of the gap. At 300 K its coefficient is under 100 μV/K in size, so the carriers' own conduction of heat would leave a poor thermoelectric."]}, "run_times": {"this_property": ["r²SCAN single point, 2 runs (6 atoms): 10 s (50 k-points) and 26 s (252 k-points) on 4 vCPUs (Intel Xeon).", "r²SCAN single point with band energies, 4 runs (6 atoms, 140 k-points): from 14 s (bands at 15 k-points) to 56 s (bands at 370 k-points) on 4 vCPUs, summing to 2.0 min.", "r²SCAN single point with band energies (6 atoms, 140 k-points, bands at 15 k-points): 5 s on 16 vCPUs (AMD EPYC).", "r²SCAN+SOC single point with band energies, 3 runs (6 atoms, 112 k-points): from 43 s (bands at 127 k-points) to 70 s (bands at 306 k-points) on 16 vCPUs (AMD EPYC), summing to 2.9 min.", "r²SCAN+SOC single point with band energies, 17 runs (6 atoms, 112 k-points): from 3.9 min to 11 min (both of those: bands at 246 k-points) on 4 vCPUs (Intel Xeon), summing to 2.2 h.", "BoltzTraP2, band interpolation and Boltzmann transport, 2 runs (6 atoms, 18 bands, 4,836 irreducible k-points): 3.4 to 7.4 min each on 16 vCPUs (AMD EPYC).", "BoltzTraP2, band interpolation and Boltzmann transport (6 atoms, 18 bands, 2,420 irreducible k-points): 92 s on 4 vCPUs (AMD EPYC).", "BoltzTraP2, band interpolation and search for valleys (6 atoms, 18 bands, 671 irreducible k-points): 7 s on 4 vCPUs (AMD EPYC).", "Together these used 13 vCPU-hours."]}}